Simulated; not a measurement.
{"material": "amorphous Si₀.₈B₀.₂O₁.₉ on GaN", "family": "amorphous insulators on GaN and silicon carbide", "design": {"channel": "GaN", "host": "Si", "guest": "B", "share": 0.2, "nitrogen": 0}, "what": "one periodic stack of amorphous Si₀.₈B₀.₂O₁.₉ and GaN(0001), with two interfaces", "formula": "Ga120B8H18N120O85Si32", "method": "Quenched from the melt with the learned potential PET-MAD, and partly relaxed in r²SCAN with the channel's inner planes held. The barriers use this stack's line-up, HSE06 edges for the channel, and dielectric-dependent PBE0 edges for the vibrating glass. The channel is two mirrored halves, whose backs are capped with hydrogen and face each other across a gap.", "check_against_measurements": {"summary": "Barriers for holes were compared with 18 photoemission values from three groups, mostly of simple oxides on GaN. A change of insulator within one group's values was 0.63 eV off, against 1.03 eV for predicting no change, but among the metal oxides alone it was hardly better than predicting no change. Barriers for electrons failed the same check (1.6 eV off, no better than no change), and oxynitrides, the interface's own dipole and the other properties are unchecked.", "properties": {"barrier for holes": {"bar": "missed, with an error in a change of 0.63 eV, where 0.5 was allowed and predicting no change gives 1.03", "least_change_taken_as_resolved": "0.65 eV"}}, "failed": {"barrier for electrons": "an error in a change of 1.63 eV, against a bar of 0.50 and 1.60 for predicting no change"}}, "known_limit": "Against 12 measured cases on GaN and SiC, ten of this method's conduction edges were within about 0.8 eV, as often high as low. MgO's was about 3 eV too low, and that of an oxide of Al and Ti 1.5 eV too high. So a change in the barrier for electrons between insulators was no better than predicting none.", "caveats": ["By our own rule, a cell is partly crystallised if its cations' strongest Bragg peak is over half a perfect crystal's. Glassy ones have 0.15 to 0.4 of it, and some lie between.", "The hybrid's gaps of these glasses can miss those of real films by about 2 eV either way. Silica's is 9.9 eV against a measured 8.9 (Afanas'ev and Stesmans, 2000), and MgO's barriers on GaN are 2.3 eV for holes and 0.1 for electrons, against a measured 1.2 and 2.8 (Supardan and colleagues, 2019)."], "against_photoemission": "This very pair wasn't compared. In the check's SiO₂ on GaN, the barrier for holes is within 0.1 eV of the median of 2 series of measurements (whose values span 1.2 eV). This design may miss by another amount.", "quench_ps": 13.8, "partly_crystallised": false, "strongest_bragg_peak_of_the_cations": 0.231, "barriers_ev": {"electrons": 3.792, "holes": 3.173}, "r2scan_gap_at_one_k_point_ev": 2.358, "largest_force_left_ev_angstrom": 0.083, "structure_from_learned_potential": {"lattice_angstrom": [[9.567, 5.524, 0.0], [-9.567, 5.524, 0.0], [0.0, 0.0, 45.548]], "sites_fractional": [["Ga", 0.9991, 0.5014, 0.6203], ["Ga", 0.1624, 0.8411, 0.6162], ["Ga", 0.9966, 0.0035, 0.616], ["Ga", 0.1568, 0.3268, 0.6198], ["Ga", 0.3296, 0.6617, 0.6178], ["Ga", 0.3374, 0.1687, 0.6168], ["Ga", 0.5036, 0.494, 0.6173], ["Ga", 0.6585, 0.8335, 0.6134], ["Ga", 0.4988, 0.0031, 0.6138], ["Ga", 0.6756, 0.3426, 0.612], ["Ga", 0.8315, 0.6767, 0.6164], ["Ga", 0.8256, 0.1816, 0.6126], ["N", 0.1666, 0.6714, 0.6039], ["N", 0.3319, 0.0019, 0.6017], ["N", 0.1656, 0.1661, 0.604], ["N", 0.3286, 0.4898, 0.6043], ["N", 0.4926, 0.8305, 0.6014], ["N", 0.5019, 0.3314, 0.6], ["N", 0.6613, 0.6674, 0.6017], ["N", 0.8288, 0.0073, 0.6034], ["N", 0.6593, 0.1671, 0.5982], ["N", 0.8414, 0.5175, 0.6019], ["N", 0.9955, 0.8404, 0.6009], ["N", 0.0017, 0.3384, 0.6021], ["Ga", 0.1668, 0.6673, 0.5605], ["Ga", 0.3329, 0.0004, 0.5591], ["Ga", 0.167, 0.1672, 0.56], ["Ga", 0.3326, 0.498, 0.5605], ["Ga", 0.498, 0.8322, 0.5588], ["Ga", 0.4998, 0.3329, 0.5582], ["Ga", 0.6658, 0.6654, 0.559], ["Ga", 0.8331, 0.0009, 0.559], ["Ga", 0.6653, 0.1663, 0.5569], ["Ga", 0.8363, 0.5036, 0.5592], ["Ga", 0.9994, 0.8339, 0.5587], ["Ga", 0.0019, 0.3356, 0.5593], ["N", 0.0, 0.5, 0.5449], ["N", 0.1667, 0.8333, 0.5449], ["N", 0.0, 0.0, 0.5449], ["N", 0.1667, 0.3333, 0.5449], ["N", 0.3333, 0.6667, 0.5449], ["N", 0.3333, 0.1667, 0.5449], ["N", 0.5, 0.5, 0.5449], ["N", 0.6667, 0.8333, 0.5449], ["N", 0.5, 0.0, 0.5449], ["N", 0.6667, 0.3333, 0.5449], ["N", 0.8333, 0.6667, 0.5449], ["N", 0.8333, 0.1667, 0.5449], ["Ga", 0.0, 0.5, 0.502], ["Ga", 0.1667, 0.8333, 0.502], ["Ga", 0.0, 0.0, 0.502], ["Ga", 0.1667, 0.3333, 0.502], ["Ga", 0.3333, 0.6667, 0.502], ["Ga", 0.3333, 0.1667, 0.502], ["Ga", 0.5, 0.5, 0.502], ["Ga", 0.6667, 0.8333, 0.502], ["Ga", 0.5, 0.0, 0.502], ["Ga", 0.6667, 0.3333, 0.502], ["Ga", 0.8333, 0.6667, 0.502], ["Ga", 0.8333, 0.1667, 0.502], ["N", 0.1667, 0.6667, 0.4879], ["N", 0.3333, 1.0, 0.4879], ["N", 0.1667, 0.1667, 0.4879], ["N", 0.3333, 0.5, 0.4879], ["N", 0.5, 0.8333, 0.4879], ["N", 0.5, 0.3333, 0.4879], ["N", 0.6667, 0.6667, 0.4879], ["N", 0.8333, 1.0, 0.4879], ["N", 0.6667, 0.1667, 0.4879], ["N", 0.8333, 0.5, 0.4879], ["N", 0.0, 0.8333, 0.4879], ["N", 1.0, 0.3333, 0.4879], ["Ga", 0.1667, 0.6667, 0.4449], ["Ga", 0.3333, 1.0, 0.4449], ["Ga", 0.1667, 0.1667, 0.4449], ["Ga", 0.3333, 0.5, 0.4449], ["Ga", 0.5, 0.8333, 0.4449], ["Ga", 0.5, 0.3333, 0.4449], ["Ga", 0.6667, 0.6667, 0.4449], ["Ga", 0.8333, 1.0, 0.4449], ["Ga", 0.6667, 0.1667, 0.4449], ["Ga", 0.8333, 0.5, 0.4449], ["Ga", 0.0, 0.8333, 0.4449], ["Ga", 1.0, 0.3333, 0.4449], ["N", 0.0, 0.5, 0.4309], ["N", 0.1667, 0.8333, 0.4309], ["N", 0.0, 0.0, 0.4309], ["N", 0.1667, 0.3333, 0.4309], ["N", 0.3333, 0.6667, 0.4309], ["N", 0.3333, 0.1667, 0.4309], ["N", 0.5, 0.5, 0.4309], ["N", 0.6667, 0.8333, 0.4309], ["N", 0.5, 0.0, 0.4309], ["N", 0.6667, 0.3333, 0.4309], ["N", 0.8333, 0.6667, 0.4309], ["N", 0.8333, 0.1667, 0.4309], ["Ga", 0.0, 0.5, 0.3879], ["Ga", 0.1667, 0.8333, 0.3879], ["Ga", 0.0, 0.0, 0.3879], ["Ga", 0.1667, 0.3333, 0.3879], ["Ga", 0.3333, 0.6667, 0.3879], ["Ga", 0.3333, 0.1667, 0.3879], ["Ga", 0.5, 0.5, 0.3879], ["Ga", 0.6667, 0.8333, 0.3879], ["Ga", 0.5, 0.0, 0.3879], ["Ga", 0.6667, 0.3333, 0.3879], ["Ga", 0.8333, 0.6667, 0.3879], ["Ga", 0.8333, 0.1667, 0.3879], ["N", 0.1667, 0.6667, 0.3739], ["N", 0.3333, 1.0, 0.3739], ["N", 0.1667, 0.1667, 0.3739], ["N", 0.3333, 0.5, 0.3739], ["N", 0.5, 0.8333, 0.3739], ["N", 0.5, 0.3333, 0.3739], ["N", 0.6667, 0.6667, 0.3739], ["N", 0.8333, 1.0, 0.3739], ["N", 0.6667, 0.1667, 0.3739], ["N", 0.8333, 0.5, 0.3739], ["N", 0.0, 0.8333, 0.3739], ["N", 1.0, 0.3333, 0.3739], ["H", 0.3333, 1.0, 0.3515], ["H", 0.1667, 0.1667, 0.3515], ["H", 0.3333, 0.5, 0.3515], ["H", 0.5, 0.8333, 0.3515], ["H", 0.6667, 0.6667, 0.3515], ["H", 0.6667, 0.1667, 0.3515], ["H", 0.8333, 0.5, 0.3515], ["H", 0.0, 0.8333, 0.3515], ["H", 1.0, 0.3333, 0.3515], ["Ga", 0.0044, 0.4988, 0.0017], ["Ga", 0.1668, 0.8305, 0.9999], ["Ga", 0.0, 0.9984, 0.0022], ["Ga", 0.1673, 0.3293, 0.9992], ["Ga", 0.3397, 0.6643, 0.0005], ["Ga", 0.3283, 0.1681, 0.0005], ["Ga", 0.5032, 0.4959, 0.9987], ["Ga", 0.6746, 0.8292, 0.0032], ["Ga", 0.5027, 0.9956, 0.001], ["Ga", 0.6648, 0.3297, 0.0037], ["Ga", 0.8331, 0.6675, 0.9962], ["Ga", 0.8342, 0.1553, 0.998], ["N", 0.1757, 0.6704, 0.0148], ["N", 0.3343, 0.9991, 0.0118], ["N", 0.1665, 0.167, 0.0161], ["N", 0.3367, 0.4966, 0.0135], ["N", 0.5066, 0.8341, 0.015], ["N", 0.4999, 0.3284, 0.0151], ["N", 0.6677, 0.6573, 0.0146], ["N", 0.8369, 0.9998, 0.0168], ["N", 0.669, 0.1639, 0.0126], ["N", 0.8323, 0.4974, 0.0131], ["N", 0.0009, 0.8287, 0.0136], ["N", 0.9963, 0.3271, 0.0132], ["Ga", 0.1685, 0.6678, 0.0573], ["Ga", 0.3329, 0.0001, 0.0564], ["Ga", 0.1665, 0.1673, 0.0576], ["Ga", 0.3339, 0.499, 0.0564], ["Ga", 0.5009, 0.8331, 0.0575], ["Ga", 0.4995, 0.3333, 0.0575], ["Ga", 0.6671, 0.6644, 0.0568], ["Ga", 0.8344, 0.0008, 0.0581], ["Ga", 0.6681, 0.1662, 0.0569], ["Ga", 0.8337, 0.5012, 0.0566], ["Ga", 0.9994, 0.8321, 0.0566], ["Ga", 0.9994, 0.3316, 0.0563], ["N", 0.0, 0.5, 0.0711], ["N", 0.1667, 0.8333, 0.0711], ["N", 0.0, 0.0, 0.0711], ["N", 0.1667, 0.3333, 0.0711], ["N", 0.3333, 0.6667, 0.0711], ["N", 0.3333, 0.1667, 0.0711], ["N", 0.5, 0.5, 0.0711], ["N", 0.6667, 0.8333, 0.0711], ["N", 0.5, 0.0, 0.0711], ["N", 0.6667, 0.3333, 0.0711], ["N", 0.8333, 0.6667, 0.0711], ["N", 0.8333, 0.1667, 0.0711], ["Ga", 0.0, 0.5, 0.114], ["Ga", 0.1667, 0.8333, 0.114], ["Ga", 0.0, 0.0, 0.114], ["Ga", 0.1667, 0.3333, 0.114], ["Ga", 0.3333, 0.6667, 0.114], ["Ga", 0.3333, 0.1667, 0.114], ["Ga", 0.5, 0.5, 0.114], ["Ga", 0.6667, 0.8333, 0.114], ["Ga", 0.5, 0.0, 0.114], ["Ga", 0.6667, 0.3333, 0.114], ["Ga", 0.8333, 0.6667, 0.114], ["Ga", 0.8333, 0.1667, 0.114], ["N", 0.1667, 0.6667, 0.1281], ["N", 0.3333, 1.0, 0.1281], ["N", 0.1667, 0.1667, 0.1281], ["N", 0.3333, 0.5, 0.1281], ["N", 0.5, 0.8333, 0.1281], ["N", 0.5, 0.3333, 0.1281], ["N", 0.6667, 0.6667, 0.1281], ["N", 0.8333, 1.0, 0.1281], ["N", 0.6667, 0.1667, 0.1281], ["N", 0.8333, 0.5, 0.1281], ["N", 0.0, 0.8333, 0.1281], ["N", 1.0, 0.3333, 0.1281], ["Ga", 0.1667, 0.6667, 0.1711], ["Ga", 0.3333, 1.0, 0.1711], ["Ga", 0.1667, 0.1667, 0.1711], ["Ga", 0.3333, 0.5, 0.1711], ["Ga", 0.5, 0.8333, 0.1711], ["Ga", 0.5, 0.3333, 0.1711], ["Ga", 0.6667, 0.6667, 0.1711], ["Ga", 0.8333, 1.0, 0.1711], ["Ga", 0.6667, 0.1667, 0.1711], ["Ga", 0.8333, 0.5, 0.1711], ["Ga", 0.0, 0.8333, 0.1711], ["Ga", 1.0, 0.3333, 0.1711], ["N", 0.0, 0.5, 0.1851], ["N", 0.1667, 0.8333, 0.1851], ["N", 0.0, 0.0, 0.1851], ["N", 0.1667, 0.3333, 0.1851], ["N", 0.3333, 0.6667, 0.1851], ["N", 0.3333, 0.1667, 0.1851], ["N", 0.5, 0.5, 0.1851], ["N", 0.6667, 0.8333, 0.1851], ["N", 0.5, 0.0, 0.1851], ["N", 0.6667, 0.3333, 0.1851], ["N", 0.8333, 0.6667, 0.1851], ["N", 0.8333, 0.1667, 0.1851], ["Ga", 0.0, 0.5, 0.2281], ["Ga", 0.1667, 0.8333, 0.2281], ["Ga", 0.0, 0.0, 0.2281], ["Ga", 0.1667, 0.3333, 0.2281], ["Ga", 0.3333, 0.6667, 0.2281], ["Ga", 0.3333, 0.1667, 0.2281], ["Ga", 0.5, 0.5, 0.2281], ["Ga", 0.6667, 0.8333, 0.2281], ["Ga", 0.5, 0.0, 0.2281], ["Ga", 0.6667, 0.3333, 0.2281], ["Ga", 0.8333, 0.6667, 0.2281], ["Ga", 0.8333, 0.1667, 0.2281], ["N", 0.1667, 0.6667, 0.2421], ["N", 0.3333, 1.0, 0.2421], ["N", 0.1667, 0.1667, 0.2421], ["N", 0.3333, 0.5, 0.2421], ["N", 0.5, 0.8333, 0.2421], ["N", 0.5, 0.3333, 0.2421], ["N", 0.6667, 0.6667, 0.2421], ["N", 0.8333, 1.0, 0.2421], ["N", 0.6667, 0.1667, 0.2421], ["N", 0.8333, 0.5, 0.2421], ["N", 0.0, 0.8333, 0.2421], ["N", 1.0, 0.3333, 0.2421], ["H", 0.3333, 1.0, 0.2645], ["H", 0.1667, 0.1667, 0.2645], ["H", 0.3333, 0.5, 0.2645], ["H", 0.5, 0.8333, 0.2645], ["H", 0.6667, 0.6667, 0.2645], ["H", 0.6667, 0.1667, 0.2645], ["H", 0.8333, 0.5, 0.2645], ["H", 0.0, 0.8333, 0.2645], ["H", 1.0, 0.3333, 0.2645], ["O", 0.7577, 0.0242, 0.804], ["O", 0.1146, 0.2047, 0.9199], ["O", 0.4592, 0.3587, 0.7029], ["O", 0.3883, 0.6399, 0.6544], ["Si", 0.6171, 0.7551, 0.8491], ["O", 0.1409, 0.3722, 0.7684], ["Si", 0.0449, 0.4199, 0.75], ["Si", 0.0476, 0.5465, 0.6908], ["O", 0.7568, 0.0842, 0.8615], ["O", 0.7857, 0.8562, 0.8499], ["O", 0.1154, 0.9567, 0.9167], ["O", 0.6603, 0.8101, 0.6559], ["O", 0.0138, 0.6072, 0.9126], ["O", 0.0903, 0.9972, 0.7998], ["Si", 0.0817, 0.0392, 0.8335], ["O", 0.2396, 0.1427, 0.8431], ["Si", 0.2506, 0.0114, 0.7379], ["Si", 0.3764, 0.2696, 0.8281], ["O", 0.5659, 0.0214, 0.6517], ["O", 0.8788, 0.4415, 0.6943], ["O", 0.3468, 0.0276, 0.9271], ["O", 0.8266, 0.1843, 0.6778], ["O", 0.8638, 0.801, 0.775], ["Si", 0.0574, 0.4914, 0.9016], ["Si", 0.469, 0.8204, 0.9401], ["O", 0.4722, 0.3469, 0.8565], ["O", 0.2624, 0.1633, 0.7366], ["Si", 0.4649, 0.3211, 0.9449], ["B", 0.8841, 0.1484, 0.7333], ["Si", 0.8502, 0.1197, 0.8313], ["O", 0.5291, 0.6335, 0.7006], ["O", 0.9943, 0.5021, 0.7718], ["O", 0.3889, 0.4237, 0.7528], ["Si", 0.8138, 0.8401, 0.6704], ["O", 0.4951, 0.0318, 0.8539], ["O", 0.6072, 0.1188, 0.9056], ["Si", 0.6657, 0.6852, 0.7205], ["O", 0.0259, 0.3597, 0.9214], ["O", 0.7568, 0.6081, 0.7279], ["B", 0.4723, 0.9237, 0.6697], ["Si", 0.0275, 0.8591, 0.7801], ["O", 0.8803, 0.6639, 0.9576], ["O", 0.5437, 0.8645, 0.77], ["O", 0.5276, 0.2866, 0.7526], ["O", 0.0422, 0.0259, 0.9643], ["O", 0.0396, 0.7338, 0.7955], ["O", 0.8815, 0.9666, 0.9185], ["O", 0.3995, 0.6952, 0.9624], ["B", 0.8793, 0.8193, 0.8607], ["O", 0.9804, 0.432, 0.8711], ["O", 0.835, 0.6973, 0.8758], ["O", 0.5694, 0.7191, 0.8153], ["O", 0.9924, 0.1173, 0.8358], ["Si", 0.6758, 0.0201, 0.774], ["O", 0.0437, 0.5516, 0.9642], ["B", 0.1029, 0.3079, 0.9347], ["O", 0.5254, 0.8166, 0.8631], ["Si", 0.8687, 0.3791, 0.8454], ["Si", 0.51, 0.7292, 0.6766], ["O", 0.6188, 0.8691, 0.9261], ["O", 0.8036, 0.333, 0.6402], ["O", 0.5672, 0.2452, 0.9513], ["Si", 0.4651, 0.7488, 0.7951], ["O", 0.7729, 0.0357, 0.7457], ["O", 0.971, 0.1358, 0.7128], ["O", 0.0908, 0.2674, 0.6583], ["Si", 0.42, 0.8647, 0.8489], ["O", 0.0167, 0.9024, 0.8546], ["O", 0.0981, 0.7107, 0.6953], ["O", 0.1125, 0.5039, 0.7193], ["O", 0.7741, 0.5377, 0.7824], ["O", 0.6198, 0.2692, 0.6812], ["O", 0.7991, 0.0906, 0.9597], ["O", 0.7833, 0.8313, 0.705], ["O", 0.7487, 0.8294, 0.9677], ["O", 0.5038, 0.9756, 0.9577], ["O", 0.2257, 0.5818, 0.897], ["O", 0.3935, 0.819, 0.8151], ["O", 0.4548, 0.2106, 0.8069], ["Si", 0.0432, 0.0433, 0.9297], ["O", 0.3463, 0.5989, 0.7841], ["Si", 0.7782, 0.3038, 0.6754], ["O", 0.0837, 0.5268, 0.6573], ["O", 0.895, 0.2797, 0.8234], ["Si", 0.5111, 0.0963, 0.9338], ["B", 0.6967, 0.5999, 0.8784], ["O", 0.3286, 0.3654, 0.8087], ["Si", 0.7528, 0.6467, 0.763], ["O", 0.3327, 0.8592, 0.6623], ["B", 0.5169, 0.3744, 0.885], ["Si", 0.9624, 0.1599, 0.6779], ["Si", 0.2025, 0.8584, 0.6797], ["Si", 0.9284, 0.5677, 0.7936], ["O", 0.9051, 0.2748, 0.742], ["O", 0.4367, 0.3095, 0.9093], ["O", 0.54, 0.4725, 0.9601], ["O", 0.5919, 0.6225, 0.8684], ["Si", 0.0121, 0.6557, 0.946], ["O", 0.3748, 0.1958, 0.6559], ["O", 0.3256, 0.2138, 0.9622], ["O", 0.578, 0.4618, 0.652], ["O", 0.3623, 0.0215, 0.7626], ["O", 0.8469, 0.7313, 0.6554], ["O", 0.1636, 0.3585, 0.9607], ["Si", 0.4102, 0.3092, 0.7357], ["B", 0.2095, 0.9386, 0.932], ["Si", 0.7683, 0.945, 0.9435], ["O", 0.6228, 0.676, 0.7556], ["O", 0.0982, 0.8933, 0.7482], ["Si", 0.4942, 0.1632, 0.7761], ["O", 0.9267, 0.0047, 0.6612], ["O", 0.2747, 0.7776, 0.8667], ["Si", 0.6427, 0.1302, 0.8705], ["O", 0.6548, 0.474, 0.8907], ["O", 0.8945, 0.5118, 0.8267], ["O", 0.6237, 0.1338, 0.7784], ["O", 0.3705, 0.812, 0.9136], ["O", 0.5088, 0.8616, 0.6917], ["B", 0.2891, 0.7211, 0.8923], ["O", 0.1597, 0.8227, 0.9528], ["Si", 0.5069, 0.3211, 0.6724], ["O", 0.1318, 0.8951, 0.653], ["O", 0.2767, 0.9731, 0.7054], ["O", 0.7111, 0.2902, 0.8592], ["Si", 0.3012, 0.4368, 0.7795]]}, "structure_after_r2scan": {"lattice_angstrom": [[9.567, 5.524, 0.0], [-9.567, 5.524, 0.0], [0.0, 0.0, 45.548]], "sites_fractional": [["Ga", 0.9984, 0.4997, 0.6204], ["Ga", 0.1622, 0.8392, 0.6167], ["Ga", 0.997, 0.0021, 0.6158], ["Ga", 0.1566, 0.326, 0.6194], ["Ga", 0.3298, 0.6599, 0.6172], ["Ga", 0.3371, 0.1671, 0.6165], ["Ga", 0.5039, 0.4919, 0.617], ["Ga", 0.6586, 0.8323, 0.613], ["Ga", 0.4976, 0.0015, 0.6137], ["Ga", 0.6734, 0.3437, 0.6133], ["Ga", 0.8315, 0.6751, 0.6163], ["Ga", 0.8248, 0.1803, 0.6131], ["N", 0.1664, 0.6698, 0.604], ["N", 0.3303, 0.9996, 0.6017], ["N", 0.1656, 0.1652, 0.6039], ["N", 0.3286, 0.4881, 0.6039], ["N", 0.493, 0.8299, 0.6012], ["N", 0.5, 0.3295, 0.5996], ["N", 0.661, 0.6657, 0.6017], ["N", 0.829, 0.0063, 0.6034], ["N", 0.6584, 0.167, 0.5988], ["N", 0.8407, 0.5157, 0.602], ["N", 0.9958, 0.8389, 0.6009], ["N", 0.0005, 0.3371, 0.6022], ["Ga", 0.1665, 0.6671, 0.5605], ["Ga", 0.3326, 0.0001, 0.5591], ["Ga", 0.1672, 0.1672, 0.5599], ["Ga", 0.3327, 0.4976, 0.5603], ["Ga", 0.4981, 0.8323, 0.5586], ["Ga", 0.4998, 0.3326, 0.5581], ["Ga", 0.6658, 0.6651, 0.5589], ["Ga", 0.8333, 0.0011, 0.5591], ["Ga", 0.6652, 0.1665, 0.5573], ["Ga", 0.836, 0.5032, 0.5593], ["Ga", 0.9996, 0.8337, 0.5588], ["Ga", 0.0016, 0.3355, 0.5593], ["N", 0.0, 0.5, 0.5449], ["N", 0.1667, 0.8333, 0.5449], ["N", 0.0, 0.0, 0.5449], ["N", 0.1667, 0.3333, 0.5449], ["N", 0.3333, 0.6667, 0.5449], ["N", 0.3333, 0.1667, 0.5449], ["N", 0.5, 0.5, 0.5449], ["N", 0.6667, 0.8333, 0.5449], ["N", 0.5, 0.0, 0.5449], ["N", 0.6667, 0.3333, 0.5449], ["N", 0.8333, 0.6667, 0.5449], ["N", 0.8333, 0.1667, 0.5449], ["Ga", 0.0, 0.5, 0.502], ["Ga", 0.1667, 0.8333, 0.502], ["Ga", 0.0, 0.0, 0.502], ["Ga", 0.1667, 0.3333, 0.502], ["Ga", 0.3333, 0.6667, 0.502], ["Ga", 0.3333, 0.1667, 0.502], ["Ga", 0.5, 0.5, 0.502], ["Ga", 0.6667, 0.8333, 0.502], ["Ga", 0.5, 0.0, 0.502], ["Ga", 0.6667, 0.3333, 0.502], ["Ga", 0.8333, 0.6667, 0.502], ["Ga", 0.8333, 0.1667, 0.502], ["N", 0.1667, 0.6667, 0.4879], ["N", 0.3333, 1.0, 0.4879], ["N", 0.1667, 0.1667, 0.4879], ["N", 0.3333, 0.5, 0.4879], ["N", 0.5, 0.8333, 0.4879], ["N", 0.5, 0.3333, 0.4879], ["N", 0.6667, 0.6667, 0.4879], ["N", 0.8333, 1.0, 0.4879], ["N", 0.6667, 0.1667, 0.4879], ["N", 0.8333, 0.5, 0.4879], ["N", 0.0, 0.8333, 0.4879], ["N", 1.0, 0.3333, 0.4879], ["Ga", 0.1667, 0.6667, 0.4449], ["Ga", 0.3333, 1.0, 0.4449], ["Ga", 0.1667, 0.1667, 0.4449], ["Ga", 0.3333, 0.5, 0.4449], ["Ga", 0.5, 0.8333, 0.4449], ["Ga", 0.5, 0.3333, 0.4449], ["Ga", 0.6667, 0.6667, 0.4449], ["Ga", 0.8333, 1.0, 0.4449], ["Ga", 0.6667, 0.1667, 0.4449], ["Ga", 0.8333, 0.5, 0.4449], ["Ga", 0.0, 0.8333, 0.4449], ["Ga", 1.0, 0.3333, 0.4449], ["N", 0.0, 0.5, 0.4309], ["N", 0.1667, 0.8333, 0.4309], ["N", 0.0, 0.0, 0.4309], ["N", 0.1667, 0.3333, 0.4309], ["N", 0.3333, 0.6667, 0.4309], ["N", 0.3333, 0.1667, 0.4309], ["N", 0.5, 0.5, 0.4309], ["N", 0.6667, 0.8333, 0.4309], ["N", 0.5, 0.0, 0.4309], ["N", 0.6667, 0.3333, 0.4309], ["N", 0.8333, 0.6667, 0.4309], ["N", 0.8333, 0.1667, 0.4309], ["Ga", 0.0, 0.5, 0.3879], ["Ga", 0.1667, 0.8333, 0.3879], ["Ga", 0.0, 0.0, 0.3879], ["Ga", 0.1667, 0.3333, 0.3879], ["Ga", 0.3333, 0.6667, 0.3879], ["Ga", 0.3333, 0.1667, 0.3879], ["Ga", 0.5, 0.5, 0.3879], ["Ga", 0.6667, 0.8333, 0.3879], ["Ga", 0.5, 0.0, 0.3879], ["Ga", 0.6667, 0.3333, 0.3879], ["Ga", 0.8333, 0.6667, 0.3879], ["Ga", 0.8333, 0.1667, 0.3879], ["N", 0.1667, 0.6667, 0.3739], ["N", 0.3333, 1.0, 0.3739], ["N", 0.1667, 0.1667, 0.3739], ["N", 0.3333, 0.5, 0.3739], ["N", 0.5, 0.8333, 0.3739], ["N", 0.5, 0.3333, 0.3739], ["N", 0.6667, 0.6667, 0.3739], ["N", 0.8333, 1.0, 0.3739], ["N", 0.6667, 0.1667, 0.3739], ["N", 0.8333, 0.5, 0.3739], ["N", 0.0, 0.8333, 0.3739], ["N", 1.0, 0.3333, 0.3739], ["H", 0.3333, 1.0, 0.3515], ["H", 0.1667, 0.1667, 0.3515], ["H", 0.3333, 0.5, 0.3515], ["H", 0.5, 0.8333, 0.3515], ["H", 0.6667, 0.6667, 0.3515], ["H", 0.6667, 0.1667, 0.3515], ["H", 0.8333, 0.5, 0.3515], ["H", 0.0, 0.8333, 0.3515], ["H", 1.0, 0.3333, 0.3515], ["Ga", 0.005, 0.5, 0.0013], ["Ga", 0.1676, 0.8316, 0.9998], ["Ga", 0.001, 1.0, 0.0023], ["Ga", 0.1671, 0.3303, 0.9987], ["Ga", 0.3397, 0.6655, 0.0001], ["Ga", 0.3292, 0.1709, 0.0003], ["Ga", 0.5042, 0.4979, 0.9986], ["Ga", 0.6745, 0.8305, 0.0027], ["Ga", 0.502, 0.9966, 0.0008], ["Ga", 0.6649, 0.3306, 0.0035], ["Ga", 0.8338, 0.6677, 0.9968], ["Ga", 0.8335, 0.1556, 0.9978], ["N", 0.176, 0.6713, 0.0147], ["N", 0.3345, 0.001, 0.0118], ["N", 0.1673, 0.1687, 0.0159], ["N", 0.337, 0.4978, 0.0132], ["N", 0.5065, 0.8352, 0.0147], ["N", 0.5007, 0.3304, 0.0151], ["N", 0.6687, 0.6595, 0.0145], ["N", 0.8369, 0.0001, 0.0166], ["N", 0.6684, 0.1644, 0.0126], ["N", 0.8329, 0.4982, 0.0132], ["N", 0.002, 0.8305, 0.0136], ["N", 0.9963, 0.328, 0.013], ["Ga", 0.1687, 0.6679, 0.0572], ["Ga", 0.3329, 0.0003, 0.0564], ["Ga", 0.1666, 0.1677, 0.0575], ["Ga", 0.3339, 0.4992, 0.0562], ["Ga", 0.5008, 0.8332, 0.0573], ["Ga", 0.4995, 0.3336, 0.0574], ["Ga", 0.6671, 0.6648, 0.0568], ["Ga", 0.8342, 0.0008, 0.058], ["Ga", 0.6679, 0.1662, 0.0568], ["Ga", 0.8337, 0.5011, 0.0566], ["Ga", 0.9996, 0.8325, 0.0566], ["Ga", 0.9993, 0.3316, 0.0561], ["N", 0.0, 0.5, 0.0711], ["N", 0.1667, 0.8333, 0.0711], ["N", 0.0, 0.0, 0.0711], ["N", 0.1667, 0.3333, 0.0711], ["N", 0.3333, 0.6667, 0.0711], ["N", 0.3333, 0.1667, 0.0711], ["N", 0.5, 0.5, 0.0711], ["N", 0.6667, 0.8333, 0.0711], ["N", 0.5, 0.0, 0.0711], ["N", 0.6667, 0.3333, 0.0711], ["N", 0.8333, 0.6667, 0.0711], ["N", 0.8333, 0.1667, 0.0711], ["Ga", 0.0, 0.5, 0.114], ["Ga", 0.1667, 0.8333, 0.114], ["Ga", 0.0, 0.0, 0.114], ["Ga", 0.1667, 0.3333, 0.114], ["Ga", 0.3333, 0.6667, 0.114], ["Ga", 0.3333, 0.1667, 0.114], ["Ga", 0.5, 0.5, 0.114], ["Ga", 0.6667, 0.8333, 0.114], ["Ga", 0.5, 0.0, 0.114], ["Ga", 0.6667, 0.3333, 0.114], ["Ga", 0.8333, 0.6667, 0.114], ["Ga", 0.8333, 0.1667, 0.114], ["N", 0.1667, 0.6667, 0.1281], ["N", 0.3333, 1.0, 0.1281], ["N", 0.1667, 0.1667, 0.1281], ["N", 0.3333, 0.5, 0.1281], ["N", 0.5, 0.8333, 0.1281], ["N", 0.5, 0.3333, 0.1281], ["N", 0.6667, 0.6667, 0.1281], ["N", 0.8333, 1.0, 0.1281], ["N", 0.6667, 0.1667, 0.1281], ["N", 0.8333, 0.5, 0.1281], ["N", 0.0, 0.8333, 0.1281], ["N", 1.0, 0.3333, 0.1281], ["Ga", 0.1667, 0.6667, 0.1711], ["Ga", 0.3333, 1.0, 0.1711], ["Ga", 0.1667, 0.1667, 0.1711], ["Ga", 0.3333, 0.5, 0.1711], ["Ga", 0.5, 0.8333, 0.1711], ["Ga", 0.5, 0.3333, 0.1711], ["Ga", 0.6667, 0.6667, 0.1711], ["Ga", 0.8333, 1.0, 0.1711], ["Ga", 0.6667, 0.1667, 0.1711], ["Ga", 0.8333, 0.5, 0.1711], ["Ga", 0.0, 0.8333, 0.1711], ["Ga", 1.0, 0.3333, 0.1711], ["N", 0.0, 0.5, 0.1851], ["N", 0.1667, 0.8333, 0.1851], ["N", 0.0, 0.0, 0.1851], ["N", 0.1667, 0.3333, 0.1851], ["N", 0.3333, 0.6667, 0.1851], ["N", 0.3333, 0.1667, 0.1851], ["N", 0.5, 0.5, 0.1851], ["N", 0.6667, 0.8333, 0.1851], ["N", 0.5, 0.0, 0.1851], ["N", 0.6667, 0.3333, 0.1851], ["N", 0.8333, 0.6667, 0.1851], ["N", 0.8333, 0.1667, 0.1851], ["Ga", 0.0, 0.5, 0.2281], ["Ga", 0.1667, 0.8333, 0.2281], ["Ga", 0.0, 0.0, 0.2281], ["Ga", 0.1667, 0.3333, 0.2281], ["Ga", 0.3333, 0.6667, 0.2281], ["Ga", 0.3333, 0.1667, 0.2281], ["Ga", 0.5, 0.5, 0.2281], ["Ga", 0.6667, 0.8333, 0.2281], ["Ga", 0.5, 0.0, 0.2281], ["Ga", 0.6667, 0.3333, 0.2281], ["Ga", 0.8333, 0.6667, 0.2281], ["Ga", 0.8333, 0.1667, 0.2281], ["N", 0.1667, 0.6667, 0.2421], ["N", 0.3333, 1.0, 0.2421], ["N", 0.1667, 0.1667, 0.2421], ["N", 0.3333, 0.5, 0.2421], ["N", 0.5, 0.8333, 0.2421], ["N", 0.5, 0.3333, 0.2421], ["N", 0.6667, 0.6667, 0.2421], ["N", 0.8333, 1.0, 0.2421], ["N", 0.6667, 0.1667, 0.2421], ["N", 0.8333, 0.5, 0.2421], ["N", 0.0, 0.8333, 0.2421], ["N", 1.0, 0.3333, 0.2421], ["H", 0.3333, 1.0, 0.2645], ["H", 0.1667, 0.1667, 0.2645], ["H", 0.3333, 0.5, 0.2645], ["H", 0.5, 0.8333, 0.2645], ["H", 0.6667, 0.6667, 0.2645], ["H", 0.6667, 0.1667, 0.2645], ["H", 0.8333, 0.5, 0.2645], ["H", 0.0, 0.8333, 0.2645], ["H", 1.0, 0.3333, 0.2645], ["O", 0.763, 0.0276, 0.8047], ["O", 0.1091, 0.2118, 0.9195], ["O", 0.4633, 0.3583, 0.7021], ["O", 0.3934, 0.6368, 0.6532], ["Si", 0.6192, 0.7598, 0.8496], ["O", 0.1474, 0.3743, 0.7689], ["Si", 0.051, 0.4222, 0.7509], ["Si", 0.0453, 0.5415, 0.6916], ["O", 0.7563, 0.0879, 0.8619], ["O", 0.7878, 0.8622, 0.8502], ["O", 0.1108, 0.9646, 0.9172], ["O", 0.6617, 0.8134, 0.6556], ["O", 0.0104, 0.6142, 0.9126], ["O", 0.0867, 0.9987, 0.8007], ["Si", 0.085, 0.0466, 0.8343], ["O", 0.2451, 0.1491, 0.8424], ["Si", 0.2562, 0.0096, 0.7383], ["Si", 0.3841, 0.2749, 0.8278], ["O", 0.5536, 0.0145, 0.6521], ["O", 0.8781, 0.4315, 0.6955], ["O", 0.3421, 0.0318, 0.9263], ["O", 0.8254, 0.1768, 0.6765], ["O", 0.8665, 0.8025, 0.774], ["Si", 0.0513, 0.4965, 0.9017], ["Si", 0.4634, 0.8229, 0.9395], ["O", 0.4788, 0.3533, 0.8563], ["O", 0.2689, 0.1615, 0.7356], ["Si", 0.4632, 0.3236, 0.9447], ["B", 0.8909, 0.1514, 0.7339], ["Si", 0.8525, 0.1244, 0.8321], ["O", 0.5331, 0.6305, 0.6992], ["O", 0.0034, 0.5071, 0.7726], ["O", 0.3916, 0.4224, 0.7516], ["Si", 0.8141, 0.8414, 0.6702], ["O", 0.4936, 0.0326, 0.8528], ["O", 0.6008, 0.1198, 0.9051], ["Si", 0.6681, 0.6857, 0.7198], ["O", 0.0187, 0.3654, 0.9218], ["O", 0.7633, 0.6124, 0.7262], ["B", 0.4623, 0.9139, 0.6698], ["Si", 0.029, 0.8619, 0.7808], ["O", 0.8771, 0.6691, 0.9579], ["O", 0.5514, 0.8677, 0.7703], ["O", 0.5331, 0.2876, 0.752], ["O", 0.0327, 0.0361, 0.9643], ["O", 0.0398, 0.7362, 0.7964], ["O", 0.8762, 0.9727, 0.9179], ["O", 0.3947, 0.6978, 0.9618], ["B", 0.8822, 0.8284, 0.862], ["O", 0.973, 0.436, 0.8715], ["O", 0.8383, 0.7072, 0.8773], ["O", 0.5721, 0.7203, 0.8158], ["O", 0.9972, 0.1264, 0.8367], ["Si", 0.683, 0.0233, 0.7744], ["O", 0.0416, 0.5589, 0.9641], ["B", 0.0979, 0.3147, 0.9347], ["O", 0.5252, 0.8199, 0.863], ["Si", 0.8636, 0.3811, 0.8454], ["Si", 0.5116, 0.7271, 0.6759], ["O", 0.613, 0.8753, 0.925], ["O", 0.8018, 0.3324, 0.641], ["O", 0.5637, 0.2461, 0.951], ["Si", 0.4702, 0.7507, 0.795], ["O", 0.78, 0.0376, 0.7461], ["O", 0.9768, 0.1417, 0.7128], ["O", 0.0922, 0.2674, 0.658], ["Si", 0.4187, 0.8651, 0.8484], ["O", 0.02, 0.9128, 0.8561], ["O", 0.0883, 0.7039, 0.6962], ["O", 0.1157, 0.5037, 0.7197], ["O", 0.7796, 0.5387, 0.7804], ["O", 0.6189, 0.2605, 0.6824], ["O", 0.7936, 0.094, 0.9594], ["O", 0.7833, 0.8344, 0.7047], ["O", 0.7377, 0.8302, 0.9663], ["O", 0.4967, 0.9767, 0.9573], ["O", 0.2189, 0.5838, 0.8965], ["O", 0.3943, 0.8174, 0.8147], ["O", 0.462, 0.2147, 0.8067], ["Si", 0.0371, 0.0505, 0.9296], ["O", 0.3554, 0.6023, 0.7826], ["Si", 0.7773, 0.2973, 0.6758], ["O", 0.0808, 0.5253, 0.6578], ["O", 0.8936, 0.2831, 0.8238], ["Si", 0.5055, 0.0977, 0.9333], ["B", 0.7003, 0.6081, 0.8796], ["O", 0.3397, 0.3718, 0.808], ["Si", 0.7587, 0.6487, 0.7615], ["O", 0.322, 0.8426, 0.6627], ["B", 0.5212, 0.3806, 0.885], ["Si", 0.9652, 0.1594, 0.6777], ["Si", 0.1966, 0.8498, 0.6804], ["Si", 0.9312, 0.57, 0.7935], ["O", 0.9113, 0.2765, 0.7434], ["O", 0.4391, 0.3149, 0.909], ["O", 0.5385, 0.4747, 0.9599], ["O", 0.5948, 0.6296, 0.8696], ["Si", 0.0092, 0.6624, 0.946], ["O", 0.3777, 0.1907, 0.6556], ["O", 0.3231, 0.2169, 0.9621], ["O", 0.586, 0.4515, 0.6505], ["O", 0.3697, 0.0233, 0.7627], ["O", 0.8435, 0.7304, 0.6552], ["O", 0.1608, 0.3662, 0.9605], ["Si", 0.4151, 0.3086, 0.735], ["B", 0.2052, 0.945, 0.932], ["Si", 0.7616, 0.9489, 0.9428], ["O", 0.6255, 0.6738, 0.7547], ["O", 0.104, 0.8964, 0.7494], ["Si", 0.5011, 0.1662, 0.776], ["O", 0.929, 0.0048, 0.6613], ["O", 0.2725, 0.779, 0.8657], ["Si", 0.6391, 0.131, 0.8701], ["O", 0.6587, 0.4804, 0.891], ["O", 0.8882, 0.5119, 0.8262], ["O", 0.6309, 0.1373, 0.7781], ["O", 0.3632, 0.8137, 0.9132], ["O", 0.503, 0.8538, 0.6916], ["B", 0.2835, 0.7231, 0.8917], ["O", 0.1558, 0.8296, 0.9526], ["Si", 0.51, 0.3148, 0.6723], ["O", 0.129, 0.8901, 0.6537], ["O", 0.2775, 0.9639, 0.706], ["O", 0.7056, 0.2905, 0.8587], ["Si", 0.3092, 0.4397, 0.7789]]}, "definitions": "The barrier for holes is the channel's valence edge less the insulator's, and that for electrons is the insulator's conduction edge less the channel's. By our own rule, the glass's valence edge passes over one filled level for every 20 anions, which in oxides usually puts it 0.2 to 0.7 eV under the highest, and with nitrogen can put it further. Its conduction edge passes over up to as many empty levels that are spread over fewer than ten atoms.", "run_times": ["r²SCAN and HSE06 on the channel's crystal (4 atoms): 11 s on 16 vCPUs (Intel Xeon).", "melt, quench and vibrations of the glass with PET-MAD, 6 runs (116 atoms): 1,017 to 2,958 s each on 4 vCPUs (AMD EPYC, Intel Xeon).", "r²SCAN relaxation of the glass in the DFT code, 6 runs (116 atoms): 87 to 425 s each on 16 vCPUs (AMD EPYC, Intel Xeon).", "levels of the glass in the DFT code, once with HSE06 and twice with dielectric-dependent PBE0, 6 runs (116 atoms): 215 to 599 s each on 16 vCPUs (AMD EPYC, Intel Xeon).", "melt and quench of the insulator on the channel with PET-MAD, 10 runs (293 atoms): 1,166 to 1,856 s each on 16 vCPUs (AMD EPYC).", "r²SCAN relaxation of the stack in the DFT code, 10 runs (383 atoms): 202 to 1,067 s each on 16 vCPUs (AMD EPYC, Intel Xeon)."]}